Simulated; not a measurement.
{"material": "Ag₃Sb on AlGaAs₂(001)", "family": "metallic compounds on III–V and II–VI semiconductors", "design": {"semiconductor": "AlGaAs2", "face": "(001)", "contact": "Ag3Sb"}, "name": "Ag₃Sb on AlGaAs₂(001)", "semiconductor": "AlGaAs2", "semiconductor_face": "(001)", "contact": "Ag3Sb", "contact_structure": "relaxed from COD 1510041", "contact_space_group": "Pmmn", "spin": "none, so any magnetic order is left out", "terminating_element": null, "segregated_element": null, "method": "Periodic cells of alternating semiconductor and contact, each with two interfaces and its own orientation of the contact, which takes the strain. The learned potential PET-MAD chose each cell's endings and arrangement. Our DFT code then relaxed all but the semiconductor's middle in r²SCAN (PAW, 480 eV). A barrier joins r²SCAN's Fermi level to the bulk's HSE06 band edges through the electrostatic potential in that middle, with spin–orbit coupling in the valence edge. It and the interface energy are means of the cell's two interfaces. The interface energy is against the bulk semiconductor and the strained contact, whose strain energy is the learned potential's, at the chemical potentials given, which are in the middle of any range that is left free, and against the pure element for any added atoms. That with no reservoir has each cell at the potentials that favour it least, of those that the two crystals allow with the difference between the two mixed elements held as given. A relaxation has settled once its forces are under 0.12 eV/Å and the next step promises under 0.03 eV, or once they are under 0.35 eV/Å and two steps have gained under 0.03 eV.", "check_against_measurements": {"summary": "This method failed its comparison with measurements on such contacts. Against 47 published barriers of cleanly laid contacts on III–V crystals, nearly all pure metals and two on an antimony-covered face, it was 0.30 eV off (root mean square), and 0.19 eV too low on average. The difference between two contacts on one crystal was 0.22 eV off, which is worse than the 0.17 eV of predicting none, though the difference between two semiconductors under one metal did beat that. These compounds, the ordered alloys and interface energies are unchecked. So these values are this method's, and aren't known to be a real contact's.", "properties": {}}, "notes": ["arsenic's chemical potential is against its layers as r²SCAN relaxed them, which lie much further apart than in grey arsenic", "every interface is clean and at 0 K; the search lets the outer 3 to 4 Å of each crystal mix, which for a reactive metal can take up most or all of the contact, as that may be only 11 Å thick", "the search is short and can miss the lowest arrangement, and the barriers have no image lowering or band bending", "the k-mesh is shifted to leave out the zone's centre, so states at a band's very edge aren't sampled; a negative barrier means that the Fermi level lies in the band, and its size is rough", "VASP supplied the band edges' small steps from the k-mesh to the true extrema, and the spin–orbit shift", "the two mixed elements' chemical potentials differ as the energies of formation of AlAs and GaAs do, or as nearly as the contact allows", "AlGaAs₂ is an ordered crystal, which stands for the alloy with equal parts", "a parent compound's calculated gap is 0.2 to 0.4 eV too narrow, so this crystal's is probably narrower than the real alloy's"], "caution": "Some of these results are doubtful; see the notes after them.", "electron_barrier_eV": 1.2, "hole_barrier_eV": 0.54, "hse06_band_gap_eV": 1.74, "interface_energy_J_per_m2": 0.65, "interface_energy_with_no_reservoir_J_per_m2": 0.9, "values_are": "means over the cells", "cells_without_a_result": 0, "barrier_standard_error_eV": 0.14, "barrier_standard_error_is": "from these cells' scatter", "chemical_potentials_against_the_elements_eV": {"Al": -0.79, "Ga": -0.45, "As": -0.45, "Ag": 0.04, "Sb": 0.04}, "cells": [{"contact_face": "(100)", "contact_strains_percent": [6.8, -5.3], "area_angstrom2": 64.5, "formula": "Ag38Al16As36Ga16Sb14", "electron_barrier_eV": 1.34, "hole_barrier_eV": 0.4, "interface_energy_J_per_m2": 0.63, "k_mesh": [4, 4, 1], "largest_force_eV_per_angstrom": 0.051, "relaxation_settled": true, "thickest_mixed_layer_angstrom": 0.0, "contact_atoms": 52, "contact_atoms_over_3.6_angstrom_from_the_semiconductors": 40, "structure_from_the_learned_potential": {"lattice_angstrom": [[8.029, 0.0, 0.0], [0.0, 8.029, 0.0], [-1.338, 2.668, 40.874]], "species": ["Ag", "Ag", "Ag", "Ag", "Sb", "Sb", "Ag", "Ag", "Ag", "Ag", "Ag", "Ag", "Sb", "Sb", "As", "As", "As", "As", "Al", "Al", "Al", "Al", "As", "As", "As", "As", "Ga", "Ga", "Ga", "Ga", "As", "As", "As", "As", "Al", "Al", "Al", "Al", "As", "As", "As", "As", "Ga", "Ga", "Ga", "Ga", "As", "As", "As", "As", "Al", "Al", "Al", "Al", "As", "As", "As", "As", "Ga", "Ga", "Ga", "Ga", "As", "As", "As", "As", "Al", "Al", "Al", "Al", "As", "As", "As", "As", "Ga", "Ga", "Ga", "Ga", "As", "As", "As", "As", "Sb", "Sb", "Ag", "Ag", "Ag", "Ag", "Ag", "Ag", "Sb", "Ag", "Sb", "Ag", "Ag", "Ag", "Ag", "Ag", "Ag", "Ag", "Sb", "Sb", "Ag", "Ag", "Ag", "Ag", "Ag", "Ag", "Ag", "Ag", "Sb", "Sb", "Ag", "Ag", "Ag", "Ag", "Sb", "Sb", "Ag", "Ag"], "cartesian_positions_angstrom": [[0.49, 3.104, -15.677], [4.505, 7.119, -15.677], [3.144, 1.767, -15.572], [7.158, 5.782, -15.572], [2.873, 4.683, -15.469], [6.888, 0.668, -15.468], [1.523, 7.405, -15.49], [5.538, 3.391, -15.49], [0.886, 1.471, -13.476], [4.9, 5.485, -13.476], [3.902, 2.92, -13.094], [7.917, 6.935, -13.094], [4.082, 0.135, -12.856], [0.067, 4.15, -12.857], [1.879, 8.024, -11.398], [5.894, 4.01, -11.398], [6.234, 8.036, -11.334], [2.218, 4.021, -11.333], [6.034, 2.008, -9.936], [6.001, 6.03, -9.935], [2.019, 6.022, -9.935], [1.986, 2.016, -9.934], [4.012, 2.001, -8.541], [8.025, 6.016, -8.54], [4.011, 6.037, -8.514], [8.025, 2.022, -8.514], [8.028, 8.027, -7.104], [4.013, 4.012, -7.105], [4.021, 0.01, -7.084], [0.007, 4.024, -7.085], [6.03, -0.001, -5.666], [6.02, 4.015, -5.671], [2.005, 0.001, -5.67], [2.015, 4.014, -5.665], [6.022, 6.022, -4.256], [6.022, 2.007, -4.256], [2.007, 6.022, -4.256], [2.007, 2.007, -4.256], [0.0, 6.022, -2.844], [0.0, 2.007, -2.844], [4.015, 6.022, -2.844], [4.015, 2.007, -2.844], [0.0, 0.0, -1.422], [0.0, 4.015, -1.422], [4.015, 0.0, -1.422], [4.015, 4.015, -1.422], [6.022, 0.0, 0.0], [6.022, 4.015, 0.0], [2.007, 0.0, 0.0], [2.007, 4.015, 0.0], [6.022, 6.022, 1.411], [6.022, 2.007, 1.411], [2.007, 6.022, 1.411], [2.007, 2.007, 1.411], [0.0, 6.022, 2.822], [0.0, 2.007, 2.822], [4.015, 6.022, 2.822], [4.015, 2.007, 2.822], [0.0, 0.0, 4.245], [0.0, 4.015, 4.245], [4.015, 0.0, 4.245], [4.015, 4.015, 4.245], [6.021, 0.001, 5.676], [6.023, 4.007, 5.671], [2.009, -0.008, 5.671], [2.006, 4.016, 5.675], [1.996, 2.002, 7.074], [6.011, 6.016, 7.074], [2.013, 6.021, 7.092], [6.028, 2.006, 7.092], [8.015, 6.02, 8.487], [4.0, 2.006, 8.486], [4.023, 6.02, 8.519], [0.009, 2.005, 8.518], [8.023, 4.035, 9.92], [4.008, 0.021, 9.921], [0.012, 8.009, 9.923], [4.027, 3.994, 9.924], [6.027, 3.801, 11.343], [2.011, 7.816, 11.344], [6.028, 0.123, 11.402], [2.013, 4.139, 11.403], [5.891, 5.955, 12.852], [1.873, 1.941, 12.853], [3.104, 6.123, 13.096], [7.114, 2.103, 13.094], [0.538, 5.139, 13.477], [4.548, 1.116, 13.478], [2.648, 4.498, 15.489], [6.662, 0.483, 15.491], [5.358, 3.143, 15.471], [0.248, 2.883, 15.562], [1.344, 7.159, 15.474], [4.262, 6.898, 15.568], [6.928, 5.531, 15.678], [2.913, 1.518, 15.679], [6.852, 3.776, 18.017], [2.836, 7.792, 18.02], [7.855, 0.902, 18.075], [3.84, 4.918, 18.074], [1.825, 2.897, 17.995], [5.841, 6.91, 17.996], [4.895, 1.751, 17.936], [0.88, 5.766, 17.938], [0.088, 2.595, 20.446], [4.102, 6.61, 20.445], [6.102, 0.589, 20.432], [2.088, 4.603, 20.431], [7.263, 5.449, 20.44], [3.247, 1.435, 20.44], [5.214, 3.486, 20.438], [1.199, 7.501, 20.44], [6.958, 3.796, 22.946], [2.944, 7.81, 22.946], [7.798, 0.84, 22.803], [3.784, 4.854, 22.803], [1.793, 2.856, 22.878], [5.808, 6.871, 22.878], [4.918, 1.854, 22.856], [0.904, 5.868, 22.856]]}, "structure_relaxed_in_r2scan": {"lattice_angstrom": [[8.029, 0.0, 0.0], [0.0, 8.029, 0.0], [-1.31, 2.652, 41.034]], "species": ["Ag", "Ag", "Ag", "Ag", "Sb", "Sb", "Ag", "Ag", "Ag", "Ag", "Ag", "Ag", "Sb", "Sb", "As", "As", "As", "As", "Al", "Al", "Al", "Al", "As", "As", "As", "As", "Ga", "Ga", "Ga", "Ga", "As", "As", "As", "As", "Al", "Al", "Al", "Al", "As", "As", "As", "As", "Ga", "Ga", "Ga", "Ga", "As", "As", "As", "As", "Al", "Al", "Al", "Al", "As", "As", "As", "As", "Ga", "Ga", "Ga", "Ga", "As", "As", "As", "As", "Al", "Al", "Al", "Al", "As", "As", "As", "As", "Ga", "Ga", "Ga", "Ga", "As", "As", "As", "As", "Sb", "Sb", "Ag", "Ag", "Ag", "Ag", "Ag", "Ag", "Sb", "Ag", "Sb", "Ag", "Ag", "Ag", "Ag", "Ag", "Ag", "Ag", "Sb", "Sb", "Ag", "Ag", "Ag", "Ag", "Ag", "Ag", "Ag", "Ag", "Sb", "Sb", "Ag", "Ag", "Ag", "Ag", "Sb", "Sb", "Ag", "Ag"], "cartesian_positions_angstrom": [[0.465, 3.257, -15.585], [4.48, 7.271, -15.585], [3.079, 1.788, -15.675], [7.093, 5.803, -15.676], [3.004, 4.645, -15.518], [7.018, 0.631, -15.518], [1.551, 7.36, -15.516], [5.566, 3.345, -15.516], [0.86, 1.462, -13.466], [4.875, 5.476, -13.466], [3.908, 2.896, -13.151], [7.923, 6.91, -13.151], [4.095, 0.134, -12.807], [0.08, 4.149, -12.807], [1.86, 8.009, -11.406], [5.874, 3.994, -11.406], [6.266, 8.027, -11.342], [2.252, 4.012, -11.341], [6.034, 1.992, -9.939], [5.992, 6.018, -9.948], [2.02, 6.007, -9.939], [1.978, 2.003, -9.947], [4.008, 1.994, -8.54], [8.022, 6.008, -8.54], [4.009, 6.036, -8.506], [8.023, 2.022, -8.506], [8.024, 8.021, -7.11], [4.009, 4.006, -7.11], [4.017, 0.009, -7.086], [0.003, 4.024, -7.085], [6.026, -0.0, -5.672], [6.016, 4.015, -5.678], [2.001, 0.0, -5.677], [2.011, 4.014, -5.672], [6.022, 6.022, -4.256], [6.022, 2.007, -4.256], [2.007, 6.022, -4.256], [2.007, 2.007, -4.256], [0.0, 6.022, -2.844], [0.0, 2.007, -2.844], [4.015, 6.022, -2.844], [4.015, 2.007, -2.844], [0.0, 0.0, -1.422], [0.0, 4.015, -1.422], [4.015, 0.0, -1.422], [4.015, 4.015, -1.422], [6.022, 0.0, 0.0], [6.022, 4.015, 0.0], [2.007, 0.0, 0.0], [2.007, 4.015, 0.0], [6.022, 6.022, 1.411], [6.022, 2.007, 1.411], [2.007, 6.022, 1.411], [2.007, 2.007, 1.411], [0.0, 6.022, 2.822], [0.0, 2.007, 2.822], [4.015, 6.022, 2.822], [4.015, 2.007, 2.822], [0.0, 0.0, 4.245], [0.0, 4.015, 4.245], [4.015, 0.0, 4.245], [4.015, 4.015, 4.245], [6.022, 0.003, 5.667], [6.023, 4.01, 5.663], [2.009, -0.006, 5.662], [2.007, 4.018, 5.667], [1.999, 2.004, 7.068], [6.013, 6.018, 7.069], [2.022, 6.023, 7.09], [6.037, 2.009, 7.09], [8.02, 6.023, 8.472], [4.006, 2.009, 8.472], [4.032, 6.027, 8.517], [0.018, 2.012, 8.516], [8.037, 4.048, 9.923], [4.022, 0.034, 9.923], [0.028, 8.009, 9.909], [4.043, 3.994, 9.91], [6.034, 3.778, 11.333], [2.019, 7.793, 11.333], [6.052, 0.148, 11.384], [2.036, 4.162, 11.385], [5.892, 5.95, 12.792], [1.875, 1.936, 12.793], [3.127, 6.121, 13.128], [7.138, 2.104, 13.126], [0.546, 5.15, 13.442], [4.558, 1.127, 13.444], [2.685, 4.461, 15.479], [6.699, 0.446, 15.481], [5.4, 3.012, 15.479], [0.23, 2.936, 15.644], [1.386, 7.027, 15.481], [4.245, 6.951, 15.649], [6.786, 5.549, 15.558], [2.772, 1.534, 15.56], [6.767, 3.804, 18.024], [2.75, 7.82, 18.026], [7.754, 1.038, 18.101], [3.738, 5.054, 18.1], [1.937, 2.812, 18.021], [5.954, 6.825, 18.022], [4.891, 1.689, 17.966], [0.876, 5.705, 17.968], [0.078, 2.614, 20.489], [4.092, 6.63, 20.489], [6.087, 0.598, 20.492], [2.074, 4.612, 20.492], [7.294, 5.422, 20.49], [3.278, 1.408, 20.489], [5.234, 3.465, 20.494], [1.22, 7.479, 20.497], [7.0, 3.801, 23.007], [2.987, 7.814, 23.008], [7.667, 0.949, 22.878], [3.655, 4.962, 22.878], [1.883, 2.744, 22.983], [5.899, 6.759, 22.983], [4.895, 1.915, 22.964], [0.882, 5.928, 22.965]]}}, {"contact_face": "(111)", "contact_strains_percent": [2.5, -6.5], "area_angstrom2": 96.7, "formula": "Ag49Al24As48Ga30Sb20", "electron_barrier_eV": 1.06, "hole_barrier_eV": 0.68, "interface_energy_J_per_m2": 0.67, "rough_electron_barriers_at_the_semiconductors_upper_and_lower_faces_from_the_field_in_its_middle_eV": [1.12, 0.99], "k_mesh": [4, 2, 1], "largest_force_eV_per_angstrom": 0.073, "relaxation_settled": true, "thickest_mixed_layer_angstrom": 0.0, "contact_atoms": 69, "contact_atoms_over_3.6_angstrom_from_the_semiconductors": 51, "structure_from_the_learned_potential": {"lattice_angstrom": [[8.029, 0.0, 0.0], [0.0, 12.044, 0.0], [-0.075, 0.149, 39.095]], "species": ["Sb", "Sb", "Ag", "Ag", "Ag", "Ag", "Ag", "Ag", "Ag", "Ag", "Sb", "Ag", "Sb", "Ag", "Sb", "Sb", "Ga", "Ga", "Ga", "Ga", "Ga", "Ga", "As", "As", "As", "As", "As", "As", "Al", "Al", "Al", "Al", "Al", "Al", "As", "As", "As", "As", "As", "As", "Ga", "Ga", "Ga", "Ga", "Ga", "Ga", "As", "As", "As", "As", "As", "As", "Al", "Al", "Al", "Al", "Al", "Al", "As", "As", "As", "As", "As", "As", "Ga", "Ga", "Ga", "Ga", "Ga", "Ga", "As", "As", "As", "As", "As", "As", "Al", "Al", "Al", "Al", "Al", "Al", "As", "As", "As", "As", "As", "As", "Ga", "Ga", "Ga", "Ga", "Ga", "Ga", "As", "As", "As", "As", "As", "As", "Al", "Al", "Al", "Al", "Al", "Al", "As", "As", "As", "As", "As", "As", "Ga", "Ga", "Ga", "Ga", "Ga", "Ga", "Sb", "Sb", "Ag", "Sb", "Sb", "Ag", "Ag", "Ag", "Ag", "Ag", "Ag", "Ag", "Ag", "Ag", "Ag", "Sb", "Sb", "Ag", "Ag", "Ag", "Ag", "Sb", "Sb", "Ag", "Ag", "Ag", "Ag", "Ag", "Ag", "Ag", "Ag", "Sb", "Sb", "Ag", "Ag", "Ag", "Ag", "Sb", "Sb", "Ag", "Ag", "Ag", "Ag", "Ag", "Ag", "Ag", "Ag", "Sb", "Sb", "Ag", "Ag", "Ag", "Ag"], "cartesian_positions_angstrom": [[4.078, 6.78, -17.242], [0.096, 0.835, -17.065], [5.111, 1.462, -16.695], [1.677, 10.234, -16.564], [1.112, 7.318, -16.55], [5.695, 4.231, -16.447], [2.35, 4.841, -15.723], [6.145, 11.109, -15.741], [6.228, 8.272, -15.62], [1.308, 2.204, -14.82], [7.727, 5.744, -14.647], [4.701, 6.071, -14.568], [3.786, 9.961, -14.516], [6.73, 1.885, -14.444], [3.964, 2.298, -14.308], [0.204, 10.046, -14.27], [7.998, 3.691, -12.82], [3.994, 0.044, -12.81], [8.007, 7.845, -12.789], [0.039, 0.268, -12.79], [4.008, 7.736, -12.783], [4.05, 4.453, -12.68], [6.02, 0.019, -11.381], [1.986, 4.043, -11.381], [2.001, 7.956, -11.365], [6.015, 8.013, -11.349], [2.015, 0.055, -11.337], [6.052, 4.04, -11.301], [1.99, 10.027, -9.986], [6.035, 10.046, -9.961], [5.992, 2.014, -9.925], [2.042, 2.055, -9.925], [1.968, 5.999, -9.901], [6.061, 6.035, -9.89], [4.007, 10.037, -8.568], [0.003, 10.037, -8.54], [0.002, 2.024, -8.546], [4.012, 6.004, -8.531], [4.017, 2.015, -8.491], [0.003, 6.037, -8.461], [4.012, 8.03, -7.123], [0.008, 0.012, -7.118], [4.01, 12.029, -7.099], [8.028, 4.006, -7.082], [4.02, 4.023, -7.076], [0.004, 8.054, -7.071], [6.03, -0.004, -5.681], [6.026, 4.014, -5.654], [6.011, 8.035, -5.672], [2.004, -0.003, -5.672], [2.008, 4.013, -5.658], [2.021, 8.035, -5.665], [6.022, 10.037, -4.256], [6.022, 2.007, -4.256], [6.022, 6.022, -4.256], [2.007, 10.037, -4.256], [2.007, 2.007, -4.256], [2.007, 6.022, -4.256], [0.0, 10.037, -2.844], [0.0, 2.007, -2.844], [0.0, 6.022, -2.844], [4.015, 10.037, -2.844], [4.015, 2.007, -2.844], [4.015, 6.022, -2.844], [0.0, 0.0, -1.422], [8.029, 4.015, -1.422], [8.029, 8.029, -1.422], [4.015, 12.044, -1.422], [4.015, 4.015, -1.422], [4.015, 8.029, -1.422], [6.022, 0.0, 0.0], [6.022, 4.015, 0.0], [6.022, 8.029, 0.0], [2.007, 0.0, 0.0], [2.007, 4.015, 0.0], [2.007, 8.029, 0.0], [6.022, 10.037, 1.411], [6.022, 2.007, 1.411], [6.022, 6.022, 1.411], [2.007, 10.037, 1.411], [2.007, 2.007, 1.411], [2.007, 6.022, 1.411], [0.0, 10.037, 2.822], [0.0, 2.007, 2.822], [0.0, 6.022, 2.822], [4.015, 10.037, 2.822], [4.015, 2.007, 2.822], [4.015, 6.022, 2.822], [0.0, 0.0, 4.245], [8.029, 4.015, 4.245], [8.029, 8.029, 4.245], [4.015, 12.044, 4.245], [4.015, 4.015, 4.245], [4.015, 8.029, 4.245], [6.024, -0.009, 5.644], [6.021, 3.995, 5.692], [6.019, 8.024, 5.679], [2.01, 0.029, 5.677], [2.011, 4.014, 5.67], [2.007, 8.011, 5.687], [1.991, 10.048, 7.048], [6.014, 10.054, 7.059], [6.049, 1.953, 7.084], [1.994, 5.989, 7.107], [2.036, 2.041, 7.113], [5.997, 6.019, 7.091], [3.998, 10.112, 8.459], [8.018, 10.041, 8.458], [0.017, 1.976, 8.521], [4.069, 2.016, 8.531], [3.999, 6.011, 8.542], [7.998, 5.957, 8.527], [3.957, 8.106, 9.844], [-0.0, 8.016, 9.847], [0.304, 12.006, 9.943], [3.812, 0.035, 9.986], [7.817, 3.963, 10.006], [4.332, 4.011, 10.024], [5.962, 8.19, 11.526], [2.047, 3.604, 11.457], [5.932, 5.448, 11.757], [1.942, 8.364, 11.592], [6.133, 0.045, 11.69], [2.066, 11.262, 11.711], [6.111, 2.806, 11.751], [3.034, 5.95, 12.64], [7.946, 9.976, 12.923], [3.538, 1.417, 12.636], [8.245, 6.615, 13.264], [0.598, 1.392, 12.983], [5.314, 10.27, 13.787], [1.428, 4.07, 14.047], [5.238, 7.168, 14.043], [6.592, 4.392, 14.451], [2.576, 10.859, 14.533], [2.445, 7.9, 14.66], [6.022, 1.527, 14.28], [3.711, 5.2, 15.381], [7.753, 11.507, 15.322], [3.338, 2.311, 15.441], [7.401, 8.534, 15.518], [0.706, 5.817, 16.089], [4.793, -0.238, 16.181], [0.316, 2.46, 15.958], [4.572, 8.912, 16.294], [1.944, 0.331, 17.006], [5.916, 6.349, 16.889], [1.603, 9.526, 17.076], [5.512, 3.491, 17.062], [6.943, 0.864, 17.761], [2.956, 6.904, 17.614], [2.529, 3.971, 17.766], [6.733, 10.063, 17.887], [4.012, 1.586, 18.55], [8.033, 7.541, 18.472], [3.749, 10.675, 18.794], [7.738, 4.648, 18.643], [1.095, 2.008, 19.297], [5.153, 8.025, 19.23], [0.805, 11.192, 19.476], [4.692, 5.168, 19.38], [2.138, 8.675, 20.12], [6.186, 2.776, 20.098], [1.834, 5.792, 20.267], [5.923, -0.188, 20.407], [7.327, 9.158, 20.833], [3.218, 3.226, 20.894], [2.909, 0.358, 21.004], [6.915, 6.276, 20.922], [4.252, 9.851, 21.666], [8.295, 3.801, 21.742]]}, "structure_relaxed_in_r2scan": {"lattice_angstrom": [[8.029, 0.0, 0.0], [0.0, 12.044, 0.0], [-0.089, 0.205, 39.154]], "species": ["Sb", "Sb", "Ag", "Ag", "Ag", "Ag", "Ag", "Ag", "Ag", "Ag", "Sb", "Ag", "Sb", "Ag", "Sb", "Sb", "Ga", "Ga", "Ga", "Ga", "Ga", "Ga", "As", "As", "As", "As", "As", "As", "Al", "Al", "Al", "Al", "Al", "Al", "As", "As", "As", "As", "As", "As", "Ga", "Ga", "Ga", "Ga", "Ga", "Ga", "As", "As", "As", "As", "As", "As", "Al", "Al", "Al", "Al", "Al", "Al", "As", "As", "As", "As", "As", "As", "Ga", "Ga", "Ga", "Ga", "Ga", "Ga", "As", "As", "As", "As", "As", "As", "Al", "Al", "Al", "Al", "Al", "Al", "As", "As", "As", "As", "As", "As", "Ga", "Ga", "Ga", "Ga", "Ga", "Ga", "As", "As", "As", "As", "As", "As", "Al", "Al", "Al", "Al", "Al", "Al", "As", "As", "As", "As", "As", "As", "Ga", "Ga", "Ga", "Ga", "Ga", "Ga", "Sb", "Sb", "Ag", "Sb", "Sb", "Ag", "Ag", "Ag", "Ag", "Ag", "Ag", "Ag", "Ag", "Ag", "Ag", "Sb", "Sb", "Ag", "Ag", "Ag", "Ag", "Sb", "Sb", "Ag", "Ag", "Ag", "Ag", "Ag", "Ag", "Ag", "Ag", "Sb", "Sb", "Ag", "Ag", "Ag", "Ag", "Sb", "Sb", "Ag", "Ag", "Ag", "Ag", "Ag", "Ag", "Ag", "Ag", "Sb", "Sb", "Ag", "Ag", "Ag", "Ag"], "cartesian_positions_angstrom": [[4.177, 6.743, -17.276], [0.087, 0.811, -17.077], [5.121, 1.469, -16.736], [1.692, 10.216, -16.579], [1.076, 7.314, -16.594], [5.755, 4.21, -16.464], [2.327, 4.906, -15.791], [6.148, 11.146, -15.741], [6.198, 8.299, -15.642], [1.291, 2.292, -14.885], [7.749, 5.763, -14.617], [4.695, 6.021, -14.554], [3.823, 9.949, -14.547], [6.737, 1.877, -14.446], [3.942, 2.276, -14.34], [0.196, 10.062, -14.275], [8.012, 3.714, -12.825], [3.986, 0.054, -12.82], [8.002, 7.857, -12.782], [0.012, 0.26, -12.789], [4.005, 7.742, -12.814], [4.063, 4.383, -12.68], [6.006, 0.019, -11.374], [1.991, 4.039, -11.37], [2.005, 7.957, -11.379], [6.002, 8.009, -11.353], [2.002, 0.048, -11.345], [6.068, 4.035, -11.295], [1.985, 10.025, -9.992], [6.026, 10.041, -9.961], [5.993, 2.009, -9.92], [2.041, 2.045, -9.921], [1.976, 6.002, -9.9], [6.057, 6.035, -9.889], [3.999, 10.033, -8.559], [0.0, 10.031, -8.536], [0.003, 2.017, -8.534], [4.013, 6.007, -8.518], [4.016, 2.014, -8.483], [0.005, 6.04, -8.462], [4.01, 8.029, -7.115], [0.006, 0.007, -7.114], [4.008, 12.029, -7.1], [8.027, 4.005, -7.084], [4.017, 4.022, -7.073], [0.002, 8.05, -7.071], [6.026, -0.004, -5.684], [6.025, 4.014, -5.662], [6.011, 8.035, -5.674], [2.004, -0.004, -5.675], [2.005, 4.014, -5.665], [2.016, 8.036, -5.669], [6.022, 10.037, -4.256], [6.022, 2.007, -4.256], [6.022, 6.022, -4.256], [2.007, 10.037, -4.256], [2.007, 2.007, -4.256], [2.007, 6.022, -4.256], [0.0, 10.037, -2.844], [0.0, 2.007, -2.844], [0.0, 6.022, -2.844], [4.015, 10.037, -2.844], [4.015, 2.007, -2.844], [4.015, 6.022, -2.844], [0.0, 0.0, -1.422], [8.029, 4.015, -1.422], [8.029, 8.029, -1.422], [4.015, 12.044, -1.422], [4.015, 4.015, -1.422], [4.015, 8.029, -1.422], [6.022, 0.0, 0.0], [6.022, 4.015, 0.0], [6.022, 8.029, 0.0], [2.007, 0.0, 0.0], [2.007, 4.015, 0.0], [2.007, 8.029, 0.0], [6.022, 10.037, 1.411], [6.022, 2.007, 1.411], [6.022, 6.022, 1.411], [2.007, 10.037, 1.411], [2.007, 2.007, 1.411], [2.007, 6.022, 1.411], [0.0, 10.037, 2.822], [0.0, 2.007, 2.822], [0.0, 6.022, 2.822], [4.015, 10.037, 2.822], [4.015, 2.007, 2.822], [4.015, 6.022, 2.822], [0.0, 0.0, 4.245], [8.029, 4.015, 4.245], [8.029, 8.029, 4.245], [4.015, 12.044, 4.245], [4.015, 4.015, 4.245], [4.015, 8.029, 4.245], [6.022, -0.016, 5.641], [6.021, 3.999, 5.676], [6.02, 8.021, 5.664], [2.008, 0.02, 5.665], [2.009, 4.011, 5.658], [2.002, 8.004, 5.673], [1.979, 10.036, 7.046], [6.009, 10.038, 7.061], [6.048, 1.962, 7.066], [1.99, 5.986, 7.099], [2.045, 2.031, 7.097], [5.991, 6.017, 7.084], [3.985, 10.081, 8.447], [8.009, 10.016, 8.468], [0.022, 1.98, 8.497], [4.076, 2.026, 8.525], [3.991, 6.013, 8.522], [7.993, 5.965, 8.518], [3.941, 8.085, 9.88], [-0.034, 7.994, 9.901], [0.22, 12.004, 9.928], [3.87, 0.012, 9.948], [7.92, 3.971, 9.977], [4.325, 4.035, 10.011], [5.928, 8.168, 11.549], [2.083, 3.581, 11.526], [5.927, 5.419, 11.78], [1.921, 8.362, 11.601], [6.124, 0.03, 11.732], [2.062, 11.268, 11.642], [6.191, 2.784, 11.692], [3.049, 5.957, 12.652], [7.96, 10.039, 12.963], [3.555, 1.356, 12.649], [8.26, 6.576, 13.241], [0.615, 1.394, 13.05], [5.298, 10.169, 13.799], [1.492, 4.049, 14.114], [5.247, 7.147, 14.068], [6.656, 4.42, 14.491], [2.555, 10.872, 14.552], [2.459, 7.905, 14.632], [6.016, 1.565, 14.259], [3.718, 5.24, 15.415], [7.694, 11.52, 15.353], [3.411, 2.299, 15.48], [7.433, 8.535, 15.5], [0.7, 5.816, 16.076], [4.816, -0.27, 16.157], [0.258, 2.402, 15.92], [4.568, 8.881, 16.294], [1.932, 0.353, 17.005], [5.93, 6.38, 16.913], [1.599, 9.569, 17.104], [5.516, 3.527, 17.108], [6.935, 0.85, 17.807], [2.861, 6.945, 17.612], [2.562, 3.964, 17.766], [6.736, 10.057, 17.852], [3.986, 1.594, 18.549], [8.027, 7.598, 18.53], [3.785, 10.663, 18.834], [7.784, 4.67, 18.661], [1.11, 1.998, 19.29], [5.163, 8.038, 19.207], [0.79, 11.193, 19.495], [4.657, 5.219, 19.385], [2.144, 8.721, 20.186], [6.138, 2.838, 20.089], [1.843, 5.86, 20.334], [5.929, -0.146, 20.454], [7.315, 9.179, 20.901], [3.192, 3.24, 20.894], [2.932, 0.357, 20.996], [6.923, 6.269, 20.898], [4.252, 9.904, 21.721], [8.305, 3.804, 21.674]]}}], "notes_on_the_results": {"notes": ["in cell 1 the two interfaces together are rich in the semiconductor's anions, as the search could choose among a face's endings and add atoms; a real contact with fewer to draw on could have another barrier", "the search could add or remove atoms at the chemical potentials given, as if from a reservoir, and the interface energy includes what that gained; had the two crystals been their only source, with pure elements left over or the alloy's proportions shifted, the same cells would give 0.90 J/m², or less if those elements reacted in turn", "along (001) this ordered alloy is a stack of pure planes, and the search tried only three of each face's four endings, so which parent compound's layer meets the contact, and a surplus of up to a plane, may come from that limit or from only a slight preference"]}, "run_times": ["structure search with the learned potential PET-MAD, 2 runs (120 to 171 atoms): 726 to 746 s each on 16 vCPUs (AMD EPYC).", "r²SCAN relaxation in our DFT code, 2 runs (120 to 171 atoms): 229 to 607 s each on 16 vCPUs (AMD EPYC, Intel Xeon).", "r²SCAN single point in our DFT code (120 atoms): 710 s on 16 vCPUs (AMD EPYC).", "r²SCAN single point in our DFT code (171 atoms): 103 s on 60 vCPUs (AMD EPYC)."]}